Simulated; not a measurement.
{"subject": "Diffusion of one Co adatom on Cu(111) with Mo in a quarter of its top layer", "series": ["Adatoms on Cu(111) with Mo in a quarter of its top layer, in which the adatom changes", "Co adatoms on Cu(111), with a solute in a quarter of its top layer, in which the solute changes"], "substrate": "The cell has Cu₆₀Mo₄ and one adatom, in 10.08 × 10.08 Å at 60°, and is 21.7 Å high. It was cut from the fcc crystal (a = 3.564 Å in PBEsol), with close-packed rows along x, and its lowest 32 atoms are held. The added element's arrangement is a chosen model, p(2×2), and wasn't compared with others, such as mixed, clustered or misfitted ones. In PBEsol the slab's moments of over 0.3 μB are all parallel. The clean slab was relaxed in each semilocal method, also from one random shake, which found nothing lower by over 0.02 eV. No other reconstruction was tried, whatever the real face does.", "method": {"PBEsol": "Plane-wave PAW in the DFT code, with a cutoff of 420 eV (the middle of a smooth one), 3 × 3 k-points centred on Γ, Gaussian smearing of 0.15 eV extrapolated to zero, and a dipole correction. Spin is collinear, with a free moment. Each site and saddle is converged to 0.03 eV/Å on DFT's own forces, and each saddle's DFT curvature along its path is negative or nearly zero, unless a doubt says otherwise. Forces had an SCF tolerance of 1e-6 eV an atom, which is looser than the default. Each energy had the default, and the program's search for lower electronic states. In a magnetic slab that search keeps the order of the slab's moments.", "r²SCAN+rVV10": "Converged in the same way at its own lattice constant (-0.1%), with a cutoff of 510 eV. PBEsol's points didn't give its barriers, so it had a search of its own, from those paths.", "RPBE": "Converged in the same way at its own lattice constant (+3.1%), with a cutoff of 420 eV. PBEsol's points didn't give its barriers, so it had a search of its own, from those paths.", "search": "The learned potential PET-OMat-S v1.0.0, corrected to this case's 28 PBEsol points, proposed the structures. From 10 unlike places it found 2 sites and traced 3 paths between sites, and 6 exchanges with one surface atom, of which DFT followed the lowest if it came within about 0.6 eV of the hops. Every energy here is DFT's, but which sites a saddle joins, and the stability of each point in other directions, rest on that corrected potential.", "left_out": "The energies have no zero-point or thermal part, and no spin–orbit coupling. The cell is neutral, and the surface has no defects but those named."}, "known_errors": ["No measurement on a strained, capped, alloyed or partly covered metal was compared. Against 87 measured barriers on flat faces, mostly of metals, r²SCAN+rVV10's median error is 26% (0.08 eV), more often too high than too low, which misses our mark of 20%. Between cases that share an adatom or a substrate and differ by over 0.1 eV, it has the right order in 169 of 186 pairs, with a mean error of 47% of the mean difference. The measurements have errors too, and those of different laboratories sometimes differ severalfold. On the 67 that all three have, the median errors are 25% in r²SCAN+rVV10, 26% in PBEsol and 19% in RPBE.", "Against 26 measured adsorption energies of metal atoms, nearly all on metals, r²SCAN+rVV10's median error is 26% (0.53 eV; always guessing the measured median gives 15%), and it binds too strongly in 21. That misses our mark of 10%.", "A harder search from other starts, begun on another potential, was made for 24 random cases of this sort. It changed none of 31 barriers by over 0.03 eV, and 2 more had a value in only one of the searches. Rearranged structures are only met by chance, and it met one over 0.1 eV below the usual search's lowest in 1 of those cases. In one its lowest site was 1.6 eV (20%) higher.", "In 15 random cases on flat metals, two more layers with a finer k-mesh and more vacuum changed barriers by a mean of 0.01 eV (2% of their mean size) and at most 0.03 eV, and adsorption energies by a mean of 0.04 eV (1% or less of their mean size) and at most 0.14 eV. In 1 case the larger cell gave no barrier. In one more the two cells' lowest sites were unlike structures, 2.8 eV apart.", "In 11 random cases on flat metals, a wider cell changed barriers by a mean of 0.01 eV (3% of their mean size) and at most 0.07 eV, and adsorption energies by a mean of 0.04 eV (1% of their mean size) and at most 0.11 eV. In one more the two cells' lowest sites were unlike structures, 1.1 eV apart."], "meanings": "An adsorption energy is from the clean slab and the free atom, and is negative where the atom binds. A barrier for hopping is the highest saddle on the lowest route that was found from the adatom's lowest site to a copy of it, less that site's energy. A structure counts as rearranged, and not as a site, if an atom of the slab has left its place, or if the adatom lies over 2 Å below where it would touch the slab from above (by covalent radii). In an exchange the adatom takes a surface atom's place, and that atom becomes the adatom. Its barrier also counts from the lowest site.", "doubts": ["Some of these results are doubtful; see the notes after them."], "energies_eV": {"barrier for hopping, in the easiest direction": {"PBEsol": 0.441, "r²SCAN+rVV10": 0.069, "RPBE": 0.477}, "barrier for exchange with a surface atom": {"PBEsol": 0.676, "r²SCAN+rVV10": 0.534, "RPBE": 0.638}, "adsorption energy": {"PBEsol": -4.31, "r²SCAN+rVV10": -3.447, "RPBE": -3.09}, "energy after an exchange, from the adatom's lowest site": {"PBEsol": -1.169}}, "agreement_between_methods": ["The barrier for hopping spans 0.408 eV among these 3 methods, or 124% of their mean size.", "The adsorption energy spans 1.220 eV among these 3 methods, or 34% of their mean size.", "Of the easiest hop and exchange, the easiest hop is lower in PBEsol, r²SCAN+rVV10 and RPBE.", "They agree on the sign of each energy that more than one of them gives."], "rates_per_second": {"about": "At 25, 100, 250 and 400 °C, for crossing one copy of that saddle from the site that its barrier counts from, by transition-state theory with no tunnelling or recrossing. Every method takes PBEsol's prefactors, which treat the adatom alone, on a held slab, as a quantum harmonic oscillator. The prefactors haven't been checked against measurements, and an error of 0.1 eV in a barrier changes a rate 49-fold at 25 °C and 5.6-fold at 400 °C.", "hopping, in the easiest direction": {"prefactor": "2.6e12, 2.6e12, 2.6e12, 2.6e12 (from vibrations of 3.2, 4.0 and 7.0 THz at the site, and 5.2 and 6.7 THz across the saddle)", "note": "The barrier is under 3 kT from 25 °C in r²SCAN+rVV10. The motion is then no longer by separate hops, and the rate is only a scale.", "PBEsol": "9.1e4, 2.9e6, 1.5e8, 1.3e9", "r²SCAN+rVV10": "1.8e11, 3.0e11, 5.6e11, 7.9e11", "RPBE": "2.2e4, 9.4e5, 6.6e7, 7.0e8", "fastest_over_slowest": "7.9e6, 3.2e5, 8.5e3, 1.1e3"}, "exchange with a surface atom": {"prefactor": "2.6e12, 2.6e12, 2.6e12, 2.6e12 (assumed to be that for hopping in the easiest direction, so these rates may be tenfold off or more)", "PBEsol": "9.7e0, 1.9e3, 8.0e5, 2.3e7", "r²SCAN+rVV10": "2.4e3, 1.6e5, 1.9e7, 2.6e8", "RPBE": "4.3e1, 6.3e3, 1.9e6, 4.3e7", "fastest_over_slowest": "2.5e2, 83, 23, 12"}}, "routes_in_PBEsol": {"barrier for hopping, in the easiest direction": "Routes of this height span the whole plane. On the corrected potential one of them has 3 moves, of 1.4, 1.4 and 2.7 Å, and advances by (2.5, 4.4) Å.", "barrier for exchange with a surface atom": "On the corrected potential the Cu atom that is pushed out ends 1.4 Å from where the adatom was."}, "sites_and_saddles_in_PBEsol": {"lowest site": {"place": "an fcc hollow (above no atom of the second layer)", "nearest_neighbours_A": "1 Mo at 2.10", "height_over_the_clean_slab's_outermost_atom_A": 1.61, "most_displaced_atom_of_the_slab": "Cu, by 0.08 Å", "adatom's_Bader_charge_e": -0.02, "adatom's_Hirshfeld_moment_muB_along_the_top_layer's": 0.97, "change_in_the_work_function_eV": -0.33, "atoms_around_the_adatom_A": "Co 0.00 0.00 0.00; Mo -1.18 -0.68 -1.59; Cu 0.06 1.58 -1.73; Cu 1.40 -0.74 -1.73; Cu 0.08 -2.87 -1.70; Cu -2.44 1.51 -1.70; Cu 2.60 1.50 -1.70; Cu 0.07 -1.41 -3.78; Cu -1.19 0.77 -3.78; Cu 1.33 0.77 -3.77; Cu -3.70 -0.69 -1.72; Cu -2.45 -2.86 -1.72"}, "saddle of the hop": {"energy_over_the_lowest_site_eV": 0.441, "place": "0.6 Å from an hcp hollow (above an atom of the second layer)", "nearest_neighbours_A": "1 Cu at 2.20, 2 Cu at 2.37, 2 Mo at 2.71", "height_over_the_clean_slab's_outermost_atom_A": 1.26, "most_displaced_atom_of_the_slab": "Cu, by 0.64 Å", "adatom's_Bader_charge_e": -0.01, "adatom's_Hirshfeld_moment_muB_along_the_top_layer's": 1.61, "change_in_the_work_function_eV": -0.18, "adatom's_rough_share_of_the_motion_along_the_path": 0.69, "atoms_around_the_adatom_A": "Co 0.00 0.00 0.00; Cu 0.00 -1.44 -1.66; Cu -1.28 1.45 -1.36; Cu 1.28 1.45 -1.36; Mo -2.30 -0.80 -1.18; Mo 2.31 -0.80 -1.18; Cu 0.00 0.52 -3.36; Cu -1.41 -3.21 -1.32; Cu 1.41 -3.21 -1.32; Mo 0.00 3.60 -1.27; Cu -1.35 -1.62 -3.51; Cu 1.35 -1.62 -3.51"}, "saddle of the exchange": {"energy_over_the_lowest_site_eV": 0.676, "nearest_neighbours_A": "1 Cu at 2.24, 1 Cu at 2.25, 1 Mo at 2.26", "height_over_the_clean_slab's_outermost_atom_A": 1.42, "most_displaced_atom_of_the_slab": "Cu, by 1.50 Å, with its neighbours 1 Co at 2.24, 1 Cu at 2.28, 1 Cu at 2.38, 1 Mo at 2.57, 1 Mo at 2.64 Å", "adatom's_Bader_charge_e": -0.02, "adatom's_Hirshfeld_moment_muB_along_the_top_layer's": 1.37, "change_in_the_work_function_eV": -0.11, "adatom's_rough_share_of_the_motion_along_the_path": 0.44, "atoms_around_the_adatom_A": "Co 0.00 0.00 0.00; Cu -0.79 2.06 -0.37; Cu 0.68 -1.24 -1.75; Mo 1.47 1.08 -1.32; Cu -1.81 -1.02 -1.51; Mo -2.97 1.18 -1.41; Cu 3.12 -0.98 -1.49; Mo -0.67 -3.29 -1.39; Cu 0.56 0.38 -3.60; Cu 0.71 3.49 -1.54; Cu 1.85 -3.23 -1.54; Cu -1.91 0.39 -3.58; Cu -0.69 -1.83 -3.62"}, "end of the exchange": {"energy_over_the_lowest_site_eV": -1.169, "nearest_neighbours_A": "1 Cu at 2.29, 2 Mo at 2.32, 2 Cu at 2.40, 2 Cu at 2.41, 1 Cu at 2.54", "height_over_the_clean_slab's_outermost_atom_A": -0.23, "most_displaced_atom_of_the_slab": "Cu, by 2.04 Å, with its neighbours 1 Co at 2.29, 2 Cu at 2.38, 1 Mo at 2.97, 1 Mo at 2.98 Å", "place": "in the place of the atom that it pushed out", "adatom's_Bader_charge_e": -0.17, "adatom's_Hirshfeld_moment_muB_along_the_top_layer's": -0.01, "change_in_the_work_function_eV": -0.23, "atoms_around_the_adatom_A": "Co 0.00 0.00 0.00; Cu 0.00 1.46 1.76; Mo -2.29 0.25 0.28; Mo 2.29 0.25 0.28; Cu -1.27 -0.52 -1.97; Cu 1.27 -0.52 -1.97; Cu -1.26 -2.04 0.15; Cu 1.26 -2.04 0.15; Cu 0.00 1.67 -1.91; Cu -1.32 2.53 0.10; Cu 1.32 2.53 0.10; Cu 0.00 -2.69 -1.92; Cu -2.51 1.69 -1.93; Cu 2.51 1.69 -1.93; Cu -2.53 -2.67 -1.94; Cu 2.53 -2.67 -1.94; Cu 0.00 -1.22 -3.98"}, "other site 1": {"energy_over_the_lowest_site_eV": 0.013, "place": "an hcp hollow (above an atom of the second layer)", "nearest_neighbours_A": "1 Mo at 2.10", "height_over_the_clean_slab's_outermost_atom_A": 1.64, "most_displaced_atom_of_the_slab": "Cu, by 0.07 Å", "adatom's_Bader_charge_e": -0.02, "adatom's_Hirshfeld_moment_muB_along_the_top_layer's": 1.03, "change_in_the_work_function_eV": -0.33, "atoms_around_the_adatom_A": "Co 0.00 0.00 0.00; Mo -1.18 0.69 -1.60; Cu 0.09 -1.56 -1.75; Cu 1.40 0.71 -1.75; Cu -2.45 -1.50 -1.72; Cu 0.08 2.87 -1.72; Cu 2.60 -1.50 -1.73; Cu 0.09 -0.05 -3.80; Cu -3.70 0.67 -1.74; Cu -2.42 2.87 -1.74"}}, "in_the_other_searches": {"r²SCAN+rVV10": {"lowest site": {"place": "an fcc hollow (above no atom of the second layer)", "nearest_neighbours_A": "1 Mo at 2.25, 2 Cu at 2.39", "size_of_the_adatom's_moment_muB": 2.06}, "saddle of the easiest hop": {"place": "a bridge", "nearest_neighbours_A": "1 Mo at 2.22, 1 Cu at 2.32", "size_of_the_adatom's_moment_muB": 2.03}}, "RPBE": {"lowest site": {"place": "an fcc hollow (above no atom of the second layer)", "nearest_neighbours_A": "1 Mo at 2.22, 2 Cu at 2.44", "size_of_the_adatom's_moment_muB": 1.77}, "saddle of the easiest hop": {"place": "an hcp hollow (above an atom of the second layer)", "nearest_neighbours_A": "1 Cu at 2.39, 2 Cu at 2.40", "size_of_the_adatom's_moment_muB": 1.93}}}, "clean_surface": {"work_function_eV": {"PBEsol": 4.72, "r²SCAN+rVV10": 4.75, "RPBE": 4.49}, "top_layer's_d_band_centre_from_the_Fermi_level_eV": {"PBEsol": {"Cu": -2.92, "Mo": -0.54}}, "largest_Hirshfeld_moment_of_an_atom_muB": {"PBEsol": 1.04, "r²SCAN+rVV10": 1.96, "RPBE": 1.83}}, "free_atom": {"moment_muB": {"PBEsol": 3.0, "r²SCAN+rVV10": 3.0, "RPBE": 3.0}}, "notes_on_the_results": {"doubts": ["The separate search in r²SCAN+rVV10 gave a lower barrier for hopping in the easiest direction. Its saddle isn't quite PBEsol's, so the difference may be a missed path's, and not the functional's.", "The separate search in r²SCAN+rVV10 gave a lower barrier for exchange with a surface atom. Its saddle isn't quite PBEsol's, so the difference may be a missed path's, and not the functional's.", "The methods give the adatom unlike spins at its lowest site, with 1.0 μB in PBEsol, 2.1 μB in r²SCAN+rVV10 and 1.8 μB in RPBE."]}, "run_times": ["r²SCAN+rVV10 relaxation of a bulk metal in the DFT code (1 atoms): 8 s on 8 vCPUs (AMD EPYC).", "r²SCAN+rVV10 relaxation of a clean slab (64 atoms): 686 s on 16 vCPUs (AMD EPYC).", "PBEsol relaxation of a bulk metal in the DFT code (1 atoms): 7 s on 8 vCPUs (AMD EPYC).", "PBEsol relaxation of a clean slab, 2 runs (64 atoms): 56 to 633 s each on 16 vCPUs (AMD EPYC, Intel Xeon).", "search for sites and paths on the learned potential PET-OMat-S v1.0.0 (65 atoms): 226 s on 8 vCPUs (AMD EPYC).", "PBEsol single points that steer the search in the DFT code, 8 runs (65 atoms): 16 to 52 s each on one H100.", "search for sites and paths on the learned potential PET-OMat-S v1.0.0, corrected to the DFT points so far, 12 runs (65 atoms): 209 to 460 s each on 8 vCPUs (AMD EPYC, Intel Xeon).", "PBEsol points that settle a minimum, and its search for lower states, in the DFT code, 3 runs (65 atoms): 43 to 52 s each on one H100.", "PBEsol points that settle a saddle, and its search for lower states, in the DFT code, 2 runs (65 atoms): 57 to 61 s each on one H100.", "PBEsol single point of a clean slab, with the search for lower states, in the DFT code (64 atoms): 350 s on 16 vCPUs (AMD EPYC).", "PBEsol states of a free atom in the DFT code (1 atoms): 26 s on 8 vCPUs (AMD EPYC).", "PBEsol single points for the adatom's vibrations in the DFT code, 2 runs (65 atoms): 33 to 36 s each on one H100.", "r²SCAN+rVV10 single point of a clean slab, with the search for lower states, in the DFT code (64 atoms): 26 s on one H100.", "r²SCAN+rVV10 states of a free atom in the DFT code (1 atoms): 152 s on 8 vCPUs (AMD EPYC).", "r²SCAN+rVV10 points that settle a minimum, and its search for lower states, in the DFT code, 6 runs (65 atoms): 55 to 92 s each on one H100.", "r²SCAN+rVV10 points that settle a saddle, and its search for lower states, in the DFT code, 7 runs (65 atoms): 80 to 297 s each on one H100.", "r²SCAN+rVV10 single points that steer the search in the DFT code, 6 runs (65 atoms): 23 to 65 s each on one H100.", "RPBE relaxation of a bulk metal in the DFT code (1 atoms): 6 s on 8 vCPUs (AMD EPYC).", "RPBE relaxation of a clean slab, 2 runs (64 atoms): 98 to 191 s each on 16 vCPUs (AMD EPYC, Intel Xeon).", "RPBE single point of a clean slab, with the search for lower states, in the DFT code (64 atoms): 243 s on 16 vCPUs (Intel Xeon).", "RPBE states of a free atom in the DFT code (1 atoms): 30 s on 8 vCPUs (AMD EPYC).", "RPBE points that settle a minimum, and its search for lower states, in the DFT code, 3 runs (65 atoms): 36 to 99 s each on one H100.", "RPBE points that settle a saddle, and its search for lower states, in the DFT code, 3 runs (65 atoms): 69 to 174 s each on one H100.", "RPBE single points that steer the search in the DFT code, 6 runs (65 atoms): 16 to 30 s each on one H100."]}